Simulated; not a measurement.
{"formula": "SrLaAsSe", "space_group": "R3m", "property": "point defect", "of": {"defect": "Se on As's site"}, "method": {"name": "r²SCAN+rVV10 supercell at one k-point, searched from several starting structures in PBEsol, corrected for its size, and set against HSE06's band edges", "program": "VASP 6.6.1, with our DFT code for the band edges and the permittivity, and pydefect 0.10.1 for the correction"}, "notes": ["Charges from +1 to −1 were calculated, in a supercell of 48 atoms whose images lie 11.7 Å apart. There, at one mean-value k-point, away from Γ, VASP relaxed ten defect structures with PBEsol, and then, with r²SCAN+rVV10, the best at each charge that the defect held. A relaxation stops, often at its first step in the second functional, once it is predicted to gain under 4 meV more in the first or 8 meV in the second, and that gain is counted. One that runs out of steps may have up to 50 meV left. The size correction (after Kumagai and Oba) uses a static permittivity of 14.8 to 19.6 by axis.", "Only the nearest neighbours are listed, so longer bonds may be left out.", "The remaining notes are on the crystal's structure and ground state.", "The gap in r²SCAN+rVV10 is typically 20 to 30% too narrow, by our tests."], "caution": "Some of these results are doubtful; see the notes after them.", "structure": {"cell": {"a": 4.402, "c": 21.583}, "sites": [["Sr", "3a", 0, 0, 0], ["La", "3a", 0, 0, 0.4933], ["As", "3a", 0, 0, 0.753], ["Se", "3a", 0, 0, 0.2456]], "relaxed_in": "r²SCAN+rVV10", "starting_structure": "a calculated one from the Alexandria database"}, "values": {"host_band_gap_eV": 1.36, "stable_charges": [1, 0], "transition_levels": [{"charges": "+1/0", "above_valence_band_eV": 1.35, "below_conduction_band_eV": 0.02, "kind": "shallow donor"}], "formation_energy_with_fermi_level_at_valence_band_top_eV": {"+1": -1.12, "0": 0.23}, "formation_energy_with_fermi_level_in_mid_gap_eV": -0.43, "growth_for_these_energies": {"favours_the_defect": "most", "chemical_potentials_from_elements_at_0_K_eV": {"Se": -1.84, "As": -0.44}, "in_equilibrium_with": ["the phases into which the crystal would decompose, in its place", "solid LaAs from the Materials Project", "solid La₆As₅Se from Alexandria"]}, "opposite_growth": {"chemical_potentials_from_elements_at_0_K_eV": {"Se": -2.54, "As": -0.36}, "in_equilibrium_with": ["the phases into which the crystal would decompose, in its place", "solid SrSe from the Materials Project", "solid SrAs from the Materials Project"], "adds_to_formation_energy_eV": 0.79}}, "ground_state": {"method": "r²SCAN+rVV10", "program": "our DFT code", "energy_above_hull_meV_per_atom": 65, "magnetic_order": "none"}, "notes_on_the_results": {"notes": ["Aligned by the mean electrostatic potential, HSE06's valence-band top lies 0.18 eV below r²SCAN+rVV10's, and its conduction-band bottom 0.08 eV above r²SCAN+rVV10's, whose gap is 1.10 eV with the supercell's settings. Unless it is said below, a deep level stays put while those edges move, so its depth changes by that edge's shift.", "The level (+1/0) is shallow: no deeper state of its electron was found by a search that began in PBEsol, and a hydrogen-like model with a calculated band mass of 0.36 free-electron masses binds it by roughly 0.016 eV.", "At a charge of +1, it has 3 La at 3.09 Å and 3 Sr at 3.18 Å, where As had 3 La at 3.00 Å and 3 Sr at 3.15 Å.", "These energies put the crystal 65 meV per atom above its competing phases of other formulas, so it is taken as level with them, which narrows the chemical potentials' range or fixes them.", "Much of the conduction-band bottom lies on La, whose 4f levels r²SCAN+rVV10 misplaces, so the defect's levels are less sure than usual. At a charge of −1 the extra electrons spread widely from each of the search's usual starting structures that settled in PBEsol, whose conduction band lies too low. So four distorted starting structures were relaxed again at a k-point where that band lies 0.27 eV higher. None gave a settled structure with those electrons localised in the gap. A DX centre isn't ruled out.", "With the Fermi level less than 1.12 eV above the valence-band top its energy is below zero, so it would form until it had pushed the Fermi level back. No growth is in equilibrium with so unstable a crystal. Its own atoms' chemical potentials are on average 0.07 eV higher than those that are used, and one element's may be many times that, which would shift the formation energies, but not the levels."], "on_the_method": {"known_error": "This sort of defect wasn't checked systematically, but donors' levels deeper than 0.1 eV were 0.4 eV from measured ones on average, and anion vacancies' 0.6 eV; formation energies were 0.5 eV off for Schottky and Frenkel pairs, nearly all in halides, and a like calculation of neutral oxygen vacancies was 0.8 eV off."}}, "run_times": {"this_property": ["Our DFT code, r²SCAN single point, 2 runs (4 atoms): 5 s (108 k-points) and 9 s (338 k-points) on 4 vCPUs (AMD EPYC).", "Our DFT code, r²SCAN single point with band energies, 3 runs (4 atoms): from 5 s (108 k-points, bands at 8 k-points) to 11 s (108 k-points, bands at 69 k-points) on 4 vCPUs (AMD EPYC), summing to 24 s.", "Our DFT code, HSE06 single point (4 atoms, 108 k-points): 16 s on 16 vCPUs (AMD EPYC).", "Our DFT code, r²SCAN DFPT Γ-point phonons, permittivity and Born charges with their ground state (4 atoms, 196 k-points, further k-points of its own for the field's response): 23 s on 16 vCPUs (AMD EPYC).", "pydefect, finite-size charge corrections, 9 runs: 2 to 3 s each on 4 vCPUs (AMD EPYC), summing to 25 s.", "Its runs, timed or not, include those on the perfect crystal, and any on an element, but not those behind its hull of competing phases."]}}